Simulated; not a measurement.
{"property": "migration barrier of a dopant or an impurity", "host": "Al", "host_structure": "fcc", "guest": "Pt", "defect": "Pt on a site of Al, paired with a vacancy of Al", "definition": "The highest point of the lowest path that was found on which the guest can travel without end in at least one direction, counted from the defect's lowest form (a form is a relaxed local minimum). As for diffusion in equilibrium, the path needn't pass through that form, though a guest that starts there has to get out of it first. Only paths on which the vacancy stays within 4.0 Å of the guest's site count, so the path has any way that the vacancy needs round the guest as well as their exchange. It leaves out the energy to form the vacancy.", "method": "Plane-wave PAW DFT in our DFT code, on the host's r²SCAN lattice, with the supercell fixed and all atoms free. Forms were relaxed from many starts and joined by climbing-image elastic bands, in r²SCAN at 420 eV, in 108 sites with 3×3×3 k-points. In all it took 11 relaxations and 10 bands in r²SCAN. r²SCAN's barrier is from single points on the deciding structures, at 520 eV with 6×6×6 k-points. It has no spin polarisation. There is no zero-point, thermal, spin–orbit or added dispersion term.", "known_errors": "r²SCAN missed 10 measured activation energies of solutes in Cu and Al by 0.23 eV on average (at worst 0.56 too low). No other host was checked. The search can miss a lower form or path. A second one, with other random starts and twice the effort, moved 3 of 97 barriers by over 0.1 eV. VASP, on the same structures, came within 0.02 eV of 18 r²SCAN barriers of closed-shell defects in hosts with a gap, on average, and 0.11 at worst.", "migration_barrier_eV": {"r2SCAN": 1.16}, "r2SCAN_barrier_is_for_travel": "in all three dimensions", "highest_hop_in_which_the_guest_moves": {"top_over_the_lowest_form_eV": {"r2SCAN": 1.16}, "top_over_its_own_lower_end_in_r2SCAN_as_relaxed_eV": 1.16}, "diffusion_by_thermal_vacancies": {"about": "The activation energy is the formation energy, less the binding (positive if they attract), plus the migration barrier, all in r²SCAN.", "r2SCAN_vacancy_formation_eV": 0.79, "r2SCAN_binding_of_the_lowest_pair_eV": 0.16, "r2SCAN_activation_energy_eV": 1.79}, "directions": {"about": "These are r²SCAN's as relaxed, and those by extent count from form A. Directions and planes are in the conventional cell, and stand for their equivalents, which together may span more dimensions than one path does. All but the lowest had a lighter search, and so are upper bounds.", "r2SCAN_barriers_by_extent_of_travel_eV": {"in all three dimensions": 1.16}}, "path": {"about": "Structures and energies here are r²SCAN's as relaxed, before the final single points, and energies count from form A. A letter stands for all of a form's copies by symmetry, and a hop may be taken either way. Up to five of the lowest forms are listed, with those on the path. Other atoms than those named may lie well off their sites.", "forms": {"A": {"r2SCAN_energy_eV": 0.0, "is": "Pt on a site of Al, with a site of Al empty 2.8 Å from its own. Nearest to the guest are 11 Al at 2.72 to 2.80 Å."}, "B": {"r2SCAN_energy_eV": 0.16, "is": "Pt on a site of Al, with a site of Al empty 4.0 Å from its own. Nearest to the guest are 12 Al at 2.73 to 2.86 Å."}}, "hops": [{"hop": 1, "between": ["A", "A"], "largest_moves": "Pt by 3.0 Å", "r2SCAN_energies_along_it_eV": [0.0, 0.3, 0.94, 1.16, 1.02, 0.64, 0.2, 0.0], "is_the_highest": true}, {"hop": 2, "between": ["A", "A"], "largest_moves": "Al by 2.6 Å", "r2SCAN_energies_along_it_eV": [0.0, 0.14, 0.46, 0.56, 0.45, 0.13, 0.0]}], "a_sequence_of_hops_that_repeats": [1, 2], "at_the_highest_saddle": "Nearest to the guest are 6 Al at 2.44 to 2.61 Å."}, "r2SCAN_as_relaxed_by_sites_in_the_supercell_eV": {"108": 1.17}, "structures": {"about": "The cells are the host's r²SCAN ones. The atoms are those within 4.5 Å of the guest, in Å from it, as r²SCAN relaxed them. The saddle needn't lie beside the lowest form.", "space_group": "Fm-3m (225)", "conventional_cell_ang": [[3.992, 0.0, 0.0], [0.0, 3.992, 0.0], [0.0, 0.0, 3.992]], "supercell_ang": [[0.0, 0.0, 11.975], [11.975, 0.0, 0.0], [0.0, 11.975, 0.0]], "lowest_form": ["Pt 0.00 0.00 0.00", "Al -1.92 -1.92 0.00", "Al -1.91 0.06 1.97", "Al -1.91 0.06 -1.97", "Al 0.07 -1.91 1.97", "Al 0.07 -1.91 -1.97", "Al 0.11 2.03 -1.87", "Al 0.11 2.03 1.87", "Al 2.03 0.11 1.87", "Al 2.03 0.11 -1.88", "Al -1.92 2.03 0.00", "Al 2.03 -1.92 0.00", "Al -3.95 0.06 0.00", "Al 0.06 -3.95 0.00", "Al 0.07 0.07 3.99", "Al 0.07 0.07 -4.00", "Al 0.08 4.07 0.00", "Al 4.07 0.08 0.00"], "highest_saddle": ["Pt 0.00 0.00 0.00", "Al 0.71 -0.72 -2.22", "Al 0.71 -0.72 2.22", "Al -1.25 1.25 -1.91", "Al -1.25 1.25 1.91", "Al 2.55 -0.57 0.00", "Al 0.57 -2.55 0.00", "Al -1.27 3.28 0.00", "Al -3.28 1.27 0.00", "Al 2.65 1.37 -2.02", "Al -1.37 -2.65 -2.02", "Al 2.65 1.37 2.02", "Al -1.37 -2.65 2.02", "Al 0.68 3.32 -1.98", "Al 0.68 3.32 1.99", "Al -3.32 -0.68 -1.99", "Al -3.32 -0.68 1.99", "Al 2.64 3.31 0.00", "Al -3.31 -2.64 0.00", "Al 2.66 -2.66 -1.99", "Al 2.66 -2.66 1.99", "Al 0.67 1.34 -4.03", "Al -1.35 -0.67 -4.03", "Al 0.67 1.34 4.03", "Al -1.35 -0.67 4.03"]}, "warnings_in_any_run_including_those_set_aside": {"cutoff_below_recommended": "The cutoff of 420 eV is below the recommended 500 eV."}, "run_times": ["a stretch of the search, which is many r²SCAN relaxations and elastic bands, in our DFT code (107 atoms): 6,156 s on 16 vCPUs (AMD EPYC).", "r²SCAN single point, at the higher cutoff and on the finer mesh, in our DFT code, 3 runs (107 atoms): 339 to 456 s each on 16 vCPUs (AMD EPYC).", "r²SCAN relaxation and single point of a cell without the pair, in our DFT code, 3 runs (107 to 108 atoms): 448 to 530 s each on 16 vCPUs (AMD EPYC)."]}